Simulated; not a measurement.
{"material": "amorphous In₇₇Ga₂₃ oxide", "family": "amorphous oxide semiconductors", "design": {"base": "In", "second": "Ga", "second_percent": 23, "third": null, "third_percent": 0, "fourth": null, "fourth_percent": 0}, "nominal_atomic_percent": {"Ga": 9.2, "In": 30.8, "O": 60.0}, "method": "One cell of this glass, which learned potentials quenched from the melt and DFT then relaxed. One cell's values scatter about the glass's. Springs kept the hot anions from pairing. So fast a quench leaves more disorder than a real glass has, and the composition may really crystallise or unmix. VASP then calculated the cells in r²SCAN+rVV10 at one k-point, without spin. A cell counts as relaxed if no force is over 0.15 eV/Å. A learned potential proposes how the ions follow a strain or a field, and directions in which it slides are pinned. That can leave one cell's modulus a fifth too high. The moduli are Voigt's averages, an upper bound. Neighbours are counted within 1.32 times the cation's usual distance to its three nearest anions, and their means are over the cations. The mean bond length averages each kind of bond's median. The formation energy is from the elements' crystals and molecules, whose runs had their own cutoff and k-meshes, with no correction. The electrons' responses are plain r²SCAN's. ε∞ is from our DFT code, by perturbation theory on a 3×3×3 mesh, with the cells as VASP had relaxed them. The ions' part of κ is VASP's, with Born charges from a finite field at one k-point. The spectrum is VASP's, of independent electrons on a 3×3×3 mesh, with the empty bands raised by HSE06's shift. Tauc's line is fitted where α is 30,000 to 200,000 per cm, and no gap is given where it ends well below the cells' lowest transitions. The index is at 633 nm, from our DFT code's ε∞, with that spectrum's dispersion.", "check_against_measurements": {"summary": "Against measurements on dense films and bulk glasses of oxides and oxynitrides, this method's mean error, and its root-mean-square error in a change, were: density 1% low and 5% (45 cases); Young's modulus 18% low and 21% (29 cases); index 1% high and 3% (34 cases); dielectric constant κ 3% low and 37% (76 cases); Tauc gap 13% low and 23% (31 cases, and 1 with no value). Over amorphous materials of all sorts, they were 1% high and 2% for 50 bond lengths, and 1% high and 13% for 53 coordination numbers. No formation energy or thermal conductivity was compared. Those cases had ε∞ from VASP's finite field at one k-point, so the index and κ with our DFT code's ε∞ haven't been compared with measurements.", "properties": {"density": {"bar": "met", "least_change_taken_as_resolved": "12%"}, "Young's modulus": {"bar": "missed, with an error in a change of 21% (23% among films), against a bar of 11% and 64% for predicting no change", "least_change_taken_as_resolved": "26%"}, "refractive index": {"bar": "missed, with an error in a change of 4.1% among films, against a bar of 3.5% and 19% for predicting no change", "least_change_taken_as_resolved": "7%"}, "dielectric constant κ": {"bar": "missed, with an error in a change of 37% (45% among films), against a bar of 15% and 90% for predicting no change", "least_change_taken_as_resolved": "57%"}, "mean bond length": {"bar": "missed, with an error in a change of 2.7% among films, against a bar of 2% and 22% for predicting no change", "least_change_taken_as_resolved": "4%"}, "mean coordination number": {"bar": "missed, with an error in a change of 13% (15% among films), against a bar of 10% and 69% for predicting no change", "least_change_taken_as_resolved": "17%"}}}, "atoms_in_the_cell": {"Ga": 9, "In": 31, "O": 60}, "density_g_per_cm3": 6.374, "youngs_modulus_gpa": 88.122, "mean_coordination": 5.25, "mean_bond_length_angstrom": 2.096, "formation_energy_ev_per_atom": -1.793, "static_dielectric_constant": 16.357, "refractive_index": 2.141, "bulk_modulus_gpa": 97.244, "shear_modulus_gpa": 32.663, "electronic_dielectric_constant": 4.298, "hse06_gap_between_levels_at_gamma_ev": 2.25, "failures": [], "structure_from_the_learned_potential": {"cubic_cell_side_angstrom": 11.062, "positions_angstrom": {"Ga": [[8.661, 0.899, 4.291], [1.884, 10.282, 1.572], [7.047, 0.319, 10.913], [4.039, 6.728, 4.61], [10.076, 0.871, 1.29], [8.835, 4.722, 8.482], [5.687, 5.596, 2.394], [9.152, 3.443, 5.653], [10.709, 6.442, 2.027]], "In": [[5.546, 1.14, 5.683], [8.185, 8.264, 0.93], [6.557, 3.156, 9.069], [10.86, 3.523, 3.165], [4.829, 10.085, 1.263], [6.067, 2.55, 2.624], [0.443, 9.241, 7.129], [3.003, 6.681, 7.34], [0.906, 4.208, 7.488], [3.906, 2.096, 0.244], [1.633, 1.022, 9.283], [2.559, 6.546, 1.72], [0.354, 3.887, 0.018], [3.695, 2.723, 7.676], [10.742, 6.748, 9.664], [8.499, 6.532, 4.159], [6.16, 4.719, 6.057], [10.302, 10.205, 9.973], [3.746, 5.348, 10.119], [2.452, 8.369, 9.969], [8.043, 9.349, 6.469], [10.518, 9.509, 3.636], [0.78, 1.561, 5.614], [5.509, 10.623, 8.341], [3.212, 3.524, 3.901], [3.063, 10.026, 4.894], [6.927, 7.102, 8.798], [0.97, 6.751, 4.657], [7.977, 5.12, 0.572], [6.39, 9.024, 3.8], [8.904, 1.06, 7.848]], "O": [[9.972, 0.381, 3.042], [6.728, 5.147, 8.137], [10.222, 2.685, 1.249], [3.192, 0.227, 0.78], [0.388, 10.857, 0.663], [4.668, 6.113, 6.195], [6.613, 8.835, 7.894], [7.477, 6.303, 2.351], [1.963, 2.69, 10.522], [9.053, 6.54, 8.387], [1.006, 7.537, 2.654], [10.509, 1.084, 9.225], [7.254, 7.771, 5.24], [1.354, 10.014, 9.184], [2.769, 5.62, 3.773], [2.817, 7.96, 5.393], [8.136, 5.005, 5.535], [6.436, 4.107, 1.391], [8.761, 10.949, 0.34], [8.258, 3.875, 10.034], [4.041, 7.252, 9.094], [5.882, 1.155, 0.989], [7.138, 0.233, 6.866], [8.335, 10.069, 4.492], [4.306, 5.767, 1.04], [2.926, 4.648, 8.256], [1.492, 5.742, 6.303], [6.743, 9.407, 1.809], [4.025, 2.731, 2.218], [4.525, 10.547, 6.4], [7.184, 1.172, 9.279], [10.344, 5.606, 3.706], [1.443, 10.704, 6.079], [6.808, 1.339, 4.087], [4.736, 3.502, 9.962], [5.088, 7.25, 3.249], [1.403, 2.409, 3.809], [10.72, 8.298, 5.353], [4.646, 10.164, 3.492], [9.983, 5.737, 0.481], [5.822, 10.058, 10.369], [10.969, 3.605, 5.752], [8.668, 3.176, 7.448], [5.746, 2.861, 7.08], [10.802, 4.615, 9.138], [7.152, 6.894, 10.806], [3.709, 2.275, 5.516], [9.92, 8.355, 10.716], [0.973, 4.822, 1.813], [1.52, 10.152, 3.345], [8.993, 2.82, 3.906], [9.73, 1.132, 5.864], [9.608, 9.854, 7.838], [1.604, 2.223, 7.501], [1.152, 7.614, 8.298], [9.5, 7.957, 2.574], [1.782, 6.396, 10.698], [5.429, 4.398, 3.971], [2.933, 8.74, 0.933], [3.869, 1.028, 8.966]]}}, "structure_relaxed_by_dft": {"cubic_cell_side_angstrom": 11.027, "positions_angstrom": {"Ga": [[8.626, 0.883, 4.276], [1.88, 10.255, 1.571], [7.022, 0.297, 10.884], [4.031, 6.724, 4.594], [10.042, 0.877, 1.277], [8.785, 4.738, 8.441], [5.676, 5.583, 2.385], [9.116, 3.423, 5.628], [10.67, 6.44, 2.011]], "In": [[5.514, 1.124, 5.667], [8.177, 8.273, 0.907], [6.547, 3.136, 9.044], [10.81, 3.517, 3.149], [4.812, 10.037, 1.268], [6.063, 2.548, 2.627], [0.451, 9.187, 7.102], [2.998, 6.652, 7.321], [0.893, 4.18, 7.454], [3.91, 2.091, 0.245], [1.633, 1.023, 9.276], [2.55, 6.535, 1.722], [0.348, 3.891, 0.009], [3.682, 2.714, 7.653], [10.711, 6.733, 9.61], [8.486, 6.536, 4.169], [6.142, 4.704, 6.038], [10.284, 10.171, 9.928], [3.721, 5.313, 10.093], [2.476, 8.348, 9.939], [8.034, 9.292, 6.461], [10.492, 9.472, 3.627], [0.786, 1.55, 5.58], [5.489, 10.59, 8.322], [3.18, 3.512, 3.875], [3.048, 10.009, 4.883], [6.813, 7.081, 8.794], [0.96, 6.715, 4.643], [7.968, 5.094, 0.586], [6.378, 9.01, 3.798], [8.879, 1.052, 7.826]], "O": [[9.957, 0.387, 3.033], [6.692, 5.129, 8.119], [10.16, 2.698, 1.23], [3.185, 0.222, 0.753], [0.404, 10.849, 0.636], [4.663, 6.108, 6.184], [6.59, 8.82, 7.879], [7.47, 6.269, 2.364], [1.965, 2.705, 10.495], [8.999, 6.565, 8.355], [1.0, 7.544, 2.654], [10.475, 1.103, 9.216], [7.201, 7.736, 5.243], [1.371, 9.98, 9.144], [2.759, 5.611, 3.76], [2.793, 7.946, 5.386], [8.114, 4.997, 5.526], [6.41, 4.082, 1.369], [8.738, 10.868, 0.346], [8.245, 3.864, 10.002], [4.076, 7.226, 9.072], [5.87, 1.154, 0.992], [7.125, 0.225, 6.818], [8.333, 10.009, 4.478], [4.292, 5.745, 1.037], [2.914, 4.633, 8.231], [1.483, 5.715, 6.283], [6.734, 9.387, 1.814], [4.015, 2.706, 2.219], [4.482, 10.505, 6.405], [7.162, 1.147, 9.245], [10.308, 5.591, 3.69], [1.417, 10.659, 6.055], [6.771, 1.286, 4.062], [4.728, 3.49, 9.924], [5.069, 7.255, 3.222], [1.388, 2.384, 3.768], [10.649, 8.247, 5.347], [4.629, 10.142, 3.49], [9.964, 5.723, 0.46], [5.791, 9.994, 10.344], [10.939, 3.599, 5.697], [8.639, 3.162, 7.428], [5.733, 2.842, 7.05], [10.763, 4.614, 9.093], [7.146, 6.876, 10.785], [3.669, 2.257, 5.494], [9.935, 8.329, 10.698], [0.983, 4.812, 1.81], [1.514, 10.14, 3.349], [8.922, 2.812, 3.871], [9.699, 1.144, 5.844], [9.59, 9.825, 7.82], [1.59, 2.2, 7.48], [1.177, 7.58, 8.267], [9.461, 7.946, 2.564], [1.787, 6.381, 10.661], [5.414, 4.383, 3.964], [2.926, 8.702, 0.946], [3.869, 1.024, 8.948]]}}, "run_times": ["r²SCAN response to a field in our DFT code, 4 runs (100 atoms): 26 to 28 s each on one H100."]}